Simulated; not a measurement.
{"formula": "ZnSiP2", "space_group": "I-42d", "property": "the bulk modulus, at the volume where the RPA's energy is least", "method": {"name": "the RPA on the bulk modulus, starting from the crystal as relaxed in r²SCAN", "program": "VASP 6.6.1; our DFT code", "by_quantity": ["bulk modulus: RPA"], "in_general": "Exact exchange plus correlation in the random-phase approximation (RPA), on r²SCAN's orbitals, at five volumes, without vibrations. The ground state's own method gives the curve's shape. Against measurements listed by Goldzak et al. (2022) and Levämäki et al. (2014), it missed on average by 2% for seven simple insulators, 4% for ten nonmagnetic transition metals and 7% for five soft metals. r²SCAN missed by 3, 8 and 6%. VASP gives the exchange and correlation energies, or our DFT code for a soft metal, and in a check the other repeats them. Our own scripts choose the cells, combine and extrapolate the runs, and fit the curve.", "caveats": ["The error is judged from the energies' scatter and their changes with the settings, and from the error of the volume, on which a modulus depends steeply. It leaves out the RPA's own error."]}, "notes": ["VASP calculated the energy by the RPA, with exact exchange, on r²SCAN's orbitals, at 15.49, 17.11, 18.91, 20.90 and 23.10 Å³ per atom. The cell's shape changes as it does under a slight pressure in r²SCAN. At each volume, r²SCAN relaxed the atoms.", "The error is judged from the energies' scatter and their changes with the settings, and from the error of the volume, on which a modulus depends steeply. It leaves out the RPA's own error. The calculations went as far as 27 k-points."], "values": {"bulk_modulus_by_the_RPA_in_GPa": 95}, "structure": {"cell": {"a": 5.377, "c": 10.466}, "sites": [["Zn", "4a", 0, 0, 0], ["Si", "4b", 0, 0, 0.5], ["P", "8d", 0.2668, 0.25, 0.125]], "relaxed_in": "r²SCAN", "starting_structure": "a calculated one from the Open Quantum Materials Database"}, "notes_on_the_results": {"notes": ["Bulk modulus by the RPA: 95 ± 6 GPa, at zero pressure and without vibrations. That is at 19.01 Å³ per atom, where its energy is least.", "From the same cells r²SCAN gives 94 GPa, at its own 18.91 Å³ per atom. The two methods' own moduli differ by no more than the error, so this doesn't settle which is the larger.", "At those volumes the RPA's energy lies 277, 64, 0, 48 and 180 meV per atom above the lowest of them, and r²SCAN's figures are 259, 60, 0, 51 and 188.", "r²SCAN's curve is scaled and tilted to fit the RPA's energies, which scatter about it by 2.2 meV per atom. The symmetry is kept, so nothing here tests whether the crystal is stable."], "on_the_method": {"uncertainty_of_the_calculation": {"bulk modulus": "5.0 GPa"}}}, "run_times": {"this_calculation": ["Our DFT code, r²SCAN relaxation in a fixed cell, 7 runs (8 atoms, 245 k-points): from 7 s (1 step) to 33 s (3 steps) on 4 vCPUs, summing to 2.0 min."]}}